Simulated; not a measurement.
{"formula": "ZnCoIrO6", "space_group": "P-31c", "property": "a calculation that gave no result", "of": {"calculation": "the phonons' Boltzmann equation", "settings": {"functional": "r2SCAN+U", "temperature": 300, "grain": 100}}, "method": {"name": "the phonons' Boltzmann equation, for the crystal as relaxed in r²SCAN+U (U = 2.3 eV on Co)", "program": "dft"}, "notes": ["The remaining notes are on the crystal's structure and ground state.", "The magnetic orders were compared without spin–orbit coupling, which is strong on Ir, and can change which is lowest.", "r²SCAN+U can choose the wrong magnetic order, or give one to a crystal that really has none."], "caution": "The crystal's structure or ground state is in some doubt; see the notes after the results.", "structure": {"cell": {"a": 4.916, "c": 8.726}, "sites": [["Zn", "2b", 0, 0, 0], ["Co", "2c", "1/3", "2/3", 0.25], ["Ir", "2d", "2/3", "1/3", 0.25], ["O", "12i", 0.0038, 0.358, 0.132]], "relaxed_in": "r²SCAN+U (U = 2.3 eV on Co)", "starting_structure": "a calculated one from the Alexandria database"}, "ground_state": {"method": "r²SCAN+U", "program": "dft", "energy_above_hull_meV_per_atom": 133, "magnetic_order": "antiferromagnetic"}, "notes_on_the_results": {"notes": ["The conductivity isn't settled, since in 1 of the first 2 pairs of displaced supercells the electrons settled with other magnetic moments than the crystal's at rest. The supercells have other k-points and another smearing than the ground state, which can change a metal's moments too.", "The remaining notes are on the crystal's structure and ground state.", "In its magnetic order, a distortion strains the crystal by up to 0.3% and shifts atoms by up to 0.02 Å, which is averaged out in the structure that is given.", "The crystal comes out as a metal with its U, which suits insulators: a U favours moments, and an order of charges or orbitals that would open a gap can be missed."]}, "run_times": {"this_calculation": ["Drawing of randomly displaced supercells: 3 s on 4 vCPUs (AMD EPYC).", "r²SCAN+U single point, 4 runs (spin-polarised): from 4.3 min (108 atoms, 18 k-points) to 23 min (180 atoms, 9 k-points) on 16 vCPUs, summing to 53 min.", "Together these used 14 vCPU-hours."]}}